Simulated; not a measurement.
{"formula": "K3SnCl6", "space_group": "R-3", "property": "Bader charges", "method": {"name": "r²SCAN+rVV10, with Bader's analysis of the density", "program": "our DFT code", "known_error": "In our tests on over 100 crystals, our DFT code's and VASP's mean charges of an element differed by 0.01 e in the median, and by about 0.3 e at most, in perchlorates, where our DFT code's match a calculation with all the electrons."}, "notes": ["Sites are numbered by element in the order of the structure's list, and are given only where an element's atoms differ by 0.05 e or more.", "A Bader charge is not an oxidation state: in a salt it's usually smaller, and in an alloy it also counts how the atoms share the space.", "Our own script averages the atoms' charges, and gives any maximum of the density on a bond between two like atoms of a non-metal or metalloid to those atoms.", "The values leave out spin–orbit coupling.", "The remaining notes are on the crystal's structure and ground state.", "The gap of a halide in r²SCAN+rVV10 is typically 25 to 35% too narrow, by our tests."], "caution": "The crystal's structure or ground state is in some doubt; see the notes after the results.", "structure": {"cell": {"a": 13.008, "c": 12.42}, "sites": [["K", "18f", 0.0476, 0.2842, 0.1387], ["Sn", "3a", 0, 0, 0], ["Sn", "3b", 0, 0, 0.5], ["Cl", "18f", 0.03, 0.2043, 0.8913], ["Cl", "18f", 0.0661, 0.178, 0.3875]], "relaxed_in": "r²SCAN+rVV10", "starting_structure": "a calculated one from the Alexandria database"}, "values": {"mean_charges_e": {"K": 0.86, "Sn": 1.72, "Cl": -0.72}, "charges_of_unlike_sites_e": {"Sn1": 1.3, "Sn2": 2.15, "Cl1": -0.78, "Cl2": -0.65}, "mean_basin_volumes_Å3": {"K": 21.4, "Sn": 17.4, "Cl": 35.2}}, "ground_state": {"method": "r²SCAN+rVV10", "program": "our DFT code", "energy_above_hull_meV_per_atom": 49, "magnetic_order": "none"}, "notes_on_the_results": {"notes": ["The basins leave out 4% of the cell, where the density is under 0.001 electrons per bohr³.", "The remaining notes are on the crystal's structure and ground state.", "The crystal's relaxation moved far from the starting structure.", "Started from a learned potential's guess instead, DFT relaxes the crystal into another form, with space group R-3 and 31.12 Å³ per atom, which is 5 meV per atom lower, and which the energy above the hull doesn't count."]}, "run_times": {"this_property": ["Our DFT code, r²SCAN+rVV10 single point with Bader charges (20 atoms, 81 k-points): 12 s on 16 vCPUs (Intel Xeon)."]}}